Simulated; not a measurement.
{"formula": "RbAgCrTe3", "space_group": "P2_1/m", "property": "electric field gradients and quadrupole couplings", "method": {"name": "r²SCAN+rVV10", "program": "dft", "known_error": "In our tests on 74 crystals, none a known magnet or with a U, 83 quadrupole couplings lay typically 10% from the measured ones, but small ones can be far off, and in four salts with nearly degenerate d orbitals Fe's Mössbauer splittings were mostly 1.6 to 3 times too large."}, "notes": ["The gradients are for atoms at rest. Vzz is the tensor's principal value of largest size. A coupling is the size of eQVzz/h, for the isotope's tabulated quadrupole moment Q (Stone, IAEA, INDC(NDS)-0833, 2021). A site's number counts its element's sites in the structure's order.", "Spin–orbit coupling is left out, which can move the gradients at and beside Te. In our tests it moved some heavy elements' by next to nothing, and Bi's in Bi₂Se₃ by over half.", "The gradients are those of the magnetic state, whose order, uneven filling of the orbitals or slight distortion can give a site a gradient or an asymmetry that the structure's symmetry forbids. Where it makes a site's atoms differ, the largest is given. An NQR line leaves out the hyperfine field of that order, which would split it.", "The remaining notes are on the crystal's structure and ground state.", "r²SCAN+rVV10 can give a metal moments that are too large, or that the real one lacks, and can choose the wrong order."], "caution": "Some of these results are doubtful; see the notes after them.", "structure": {"cell": {"a": 9.012, "b": 4.042, "c": 10.668, "beta": 112.99}, "sites": [["Rb", "2e", 0.2344, 0.25, 0.2768], ["Ag", "2e", 0.0617, 0.25, 0.6021], ["Cr", "2e", 0.6736, 0.25, 0.1479], ["Te", "2e", 0.1305, 0.25, 0.8771], ["Te", "2e", 0.5409, 0.25, 0.8695], ["Te", "2e", 0.7301, 0.25, 0.4225]], "relaxed_in": "r²SCAN+rVV10", "starting_structure": "a calculated one from the Alexandria database"}, "values": {"sites": {"Rb": {"Vzz_1e21_V_per_m2": -2.28, "asymmetry": 0.84, "Vzz_axis": "at 34° to its shortest bond (to Te)", "isotope": "87Rb", "quadrupole_coupling_size_MHz": 7.36, "highest_NQR_line_MHz": 4.09}, "Ag": {"Vzz_1e21_V_per_m2": -3.83, "asymmetry": 0.28}, "Cr": {"Vzz_1e21_V_per_m2": 0.92, "asymmetry": 0.9, "isotope": "53Cr", "quadrupole_coupling_size_MHz": 3.32, "highest_NQR_line_MHz": 1.88}, "Te1": {"Vzz_1e21_V_per_m2": -9.12, "asymmetry": 0.27}, "Te2": {"Vzz_1e21_V_per_m2": -20.0, "asymmetry": 0.63}, "Te3": {"Vzz_1e21_V_per_m2": -17.5, "asymmetry": 0.18}}}, "ground_state": {"method": "r²SCAN+rVV10", "program": "dft", "energy_above_hull_meV_per_atom": 34, "magnetic_order": "ferromagnetic", "kind_of_order_is_decided_in_this_method": false}, "notes_on_the_results": {"notes": ["At Ag, Cr, Te1, Te2 and Te3, a coarser mesh of k-points may change the gradient by up to a quarter, or by 0.04 × 10²¹ V/m² where it is small.", "Where the asymmetry is near 1, Vzz's sign and axis say little.", "The remaining notes are on the crystal's structure and ground state.", "The magnetic order is undecided, since the lowest states are too close to rank with confidence."]}, "run_times": {"this_property": ["r²SCAN+rVV10 single point with electric field gradients, 2 runs (12 atoms, spin-polarised): 69 s (240 k-points) and 2.6 min (540 k-points) on 16 vCPUs (Intel Xeon)."]}}